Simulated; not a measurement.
{"formula": "Ga2TiF8", "space_group": "C2/m", "property": "band gap under pressure", "method": {"name": "r²SCAN+U (U = 1.4 eV on Ti), from cells of slightly less and more volume with the shape and atoms relaxed, at 0 K", "program": "dft", "known_error": "In our tests of r²SCAN on nine mostly stiff crystals without moments, the gap's dE/d ln V was on average 1.0 eV from the measured one and its dE/dP 7 meV per GPa, though a soft crystal's error per GPa can be many times that."}, "notes": ["The remaining notes are on the crystal's structure and ground state.", "In our tests on five chlorides and bromides, the gap in r²SCAN with a U was up to 1.5 eV too narrow. We have tested no fluoride, whose gap may be several eV too narrow."], "caution": "Some of these results are doubtful; see the notes after them.", "structure": {"cell": {"a": 8.358, "b": 6.844, "c": 5.111, "beta": 92.55}, "sites": [["Ga", "4i", 0.4448, 0, 0.7793], ["Ti", "2a", 0, 0, 0], ["F", "4i", 0.2053, 0, 0.8646], ["F", "4i", 0.3609, 0, 0.4353], ["F", "8j", 0.0649, 0.1973, 0.2379]], "relaxed_in": "r²SCAN+U (U = 1.4 eV on Ti)", "starting_structure": "a calculated one from the Alexandria database"}, "values": {"gap_slope_with_pressure_meV_per_GPa": -35.2, "gap_slope_with_log_volume_eV": 1.65, "least_direct_gap_slope_with_log_volume_eV": 1.72, "hydrostatic_bulk_modulus_GPa": 47.0}, "ground_state": {"method": "r²SCAN+U", "program": "dft", "energy_above_hull_meV_per_atom": 91, "band_gap_eV": 2.35, "magnetic_order": "none"}, "notes_on_the_results": {"notes": ["With 2% less and more volume (steps of 0.02 in ln V), and the shape and atoms relaxed, the pressure changes by +0.98 and −0.90 GPa, which is a bulk modulus of 47.0 GPa. Each 1% of volume changes a by 0.30%, b by 0.18% and c by 0.47%, and the angles too.", "The r²SCAN+U gap changes by −36 meV when squeezed and by +30 meV when stretched, so dE/d ln V is 1.65 eV and dE/dP is −35.2 meV per GPa.", "The least direct gap changes by −36 meV when squeezed and by +33 meV when stretched, so its dE/d ln V is 1.72 eV and its dE/dP is −36.6 meV per GPa.", "In this method a strain lowers the structure's energy, so it is mechanically unstable, and these results are for it with its symmetry kept."]}, "run_times": {"this_property": ["r²SCAN+U relaxation in a fixed cell, 9 runs (11 atoms, 288 k-points): from 10 s (2 steps) to 18 s (4 steps) on 16 vCPUs, summing to 2.3 min.", "r²SCAN+U single point with band energies, 3 runs (11 atoms, 288 k-points, bands at 80 k-points): 4 to 10 s each on 16 vCPUs (AMD EPYC), summing to 22 s.", "Together these used 42 vCPU-minutes."]}}